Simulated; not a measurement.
{"material": "amorphous Ga₁O₁.₀₉N₀.₂₇ on InP", "family": "amorphous insulators on silicon, germanium and other cubic channels", "design": {"channel": "InP", "host": "Ga", "guest": null, "share": 0.2, "nitrogen": 0.2}, "what": "one periodic stack of amorphous Ga₁O₁.₀₉N₀.₂₇ and InP(001), with two interfaces", "formula": "Ga75In48N23O90P40", "method": "A stack is periodic, with two abrupt interfaces on InP(001), and has no native oxide, interlayer, hydrogen or fixed charge. Both of the channel's faces end in In. The insulator has just enough extra anions to take the electrons of the faces' cut bonds. The insulator was melted and quenched between the faces by the learned potential PET-MAD, with every mass set to 25 u, under restraints that keep the channel whole, its back bonds free of anions, the anions apart and the film unpolarised. Then r²SCAN relaxed it for up to about eight steps at one k-point, with the channel's inner planes held, and lined up the two sides by the potentials at their atoms. The insulator's edges are medians over 6 cells of the glass alone, which PET-MAD quenched and r²SCAN relaxed. They are from PBE0 with 1/ε∞ of exact exchange, in one snapshot of PET-MAD's zero-point and 300 K vibrations. The channel's edges are HSE06's at r²SCAN's lattice, with the valence edge raised as spin–orbit coupling raises r²SCAN's. The code is our DFT code, but for the channel's lattice and spin–orbit shift and the glass's ε∞, which are VASP's.", "check_against_measurements": {"summary": "This method failed its check, against internal photoemission from one group on 12 channels and photoemission from seven groups on silicon. Between channels, a change in the insulator's conduction edge over the channel's valence edge was 0.68 eV off (root mean square), where 0.5 was allowed and predicting no change gives 0.70. A change of insulator was 0.69 eV off for electrons, against 0.64, and 0.87 for holes, against 0.92. Without silica, both were about twice as far off as predicting no change. Against internal photoemission, the conduction edges of insulators other than silica lay 0.5 eV too low on silicon, on average, and 0.5 eV too high on germanium. Barriers for holes were 0.7 eV too high on average, and Al₂O₃'s and HfO₂'s on silicon 0.9 to 2.3 eV too high. Nine of the alloy channels weren't compared, SiGe among them. The channel's gap, which the barrier for electrons subtracts, is unchecked, as are the density, the permittivity and the bonds.", "properties": {}}, "caveats": ["The potential feels no long-range field, and it sets where the ions near the interface end up, and so the interface's dipole. Melting eight pairs again in r²SCAN moved their mean barriers by up to 0.7 eV, and the standard errors leave that out.", "A stack has a gap if r²SCAN gives it over 0.3 eV at its one k-point. The others are averaged in, and the mean is unsound if they are the majority.", "By our own rule, a cell is partly crystallised if its cations' strongest Bragg peak is over half a perfect crystal's. Glassy ones have 0.15 to 0.4 of it, and some lie between.", "The hybrid's gaps of these glasses can miss those of real films by about 2 eV either way. Silica's is 9.9 eV against a measured 8.9 (Afanas'ev and Stesmans, 2000)."], "this_stack": {"electron_barrier_ev": 0.763, "hole_barrier_ev": 1.542, "r2scan_gap_at_one_k_point_ev": 1.344}, "mean_of_all_stacks": {"electron_barrier_ev": 0.614, "hole_barrier_ev": 1.69, "percent_with_a_gap": 100.0}, "partly_crystallised": false, "strongest_bragg_peak_of_the_cations": 0.205, "mean_atom_of_the_channel_faces": {"bonds_to_insulator_anions": 2.312, "bonds_to_insulator_cations": 0.312, "bonds_along_the_face": 0.0, "share_with_under_four_bonds": 0.062}, "largest_force_left_ev_angstrom": 0.198, "quench_ps": 14.7, "structure_from_learned_potential": {"lattice_angstrom": [[11.81, 0.0, 0.0], [0.0, 11.81, 0.0], [0.0, 0.0, 34.042]], "sites_fractional": [["In", 0.033, 0.0095, 0.4414], ["In", 0.2687, 0.2537, 0.4346], ["In", 0.9863, 0.4763, 0.44], ["In", 0.2526, 0.8031, 0.4344], ["In", 0.518, 0.0062, 0.433], ["In", 0.7487, 0.24, 0.4374], ["In", 0.4938, 0.5177, 0.4461], ["In", 0.733, 0.7583, 0.4316], ["P", 0.1269, 0.376, 0.395], ["P", 0.3863, 0.1289, 0.3904], ["P", 0.12, 0.8905, 0.3854], ["P", 0.3667, 0.6384, 0.3981], ["P", 0.6251, 0.3866, 0.3989], ["P", 0.8847, 0.1248, 0.394], ["P", 0.6288, 0.8826, 0.3846], ["P", 0.873, 0.6205, 0.3955], ["In", 0.0008, 0.2509, 0.3486], ["In", 0.2573, 0.0084, 0.3459], ["In", 0.9964, 0.7468, 0.3483], ["In", 0.2513, 0.5068, 0.3504], ["In", 0.5085, 0.2604, 0.349], ["In", 0.7608, 0.0098, 0.3465], ["In", 0.4964, 0.7476, 0.3482], ["In", 0.7489, 0.4995, 0.3494], ["P", 0.125, 0.125, 0.3036], ["P", 0.375, 0.375, 0.3036], ["P", 0.125, 0.625, 0.3036], ["P", 0.375, 0.875, 0.3036], ["P", 0.625, 0.125, 0.3036], ["P", 0.875, 0.375, 0.3036], ["P", 0.625, 0.625, 0.3036], ["P", 0.875, 0.875, 0.3036], ["In", 0.0, 0.0, 0.2602], ["In", 0.25, 0.25, 0.2602], ["In", 0.0, 0.5, 0.2602], ["In", 0.25, 0.75, 0.2602], ["In", 0.5, 0.0, 0.2602], ["In", 0.75, 0.25, 0.2602], ["In", 0.5, 0.5, 0.2602], ["In", 0.75, 0.75, 0.2602], ["P", 0.125, 0.375, 0.2168], ["P", 0.375, 0.125, 0.2168], ["P", 0.125, 0.875, 0.2168], ["P", 0.375, 0.625, 0.2168], ["P", 0.625, 0.375, 0.2168], ["P", 0.875, 0.125, 0.2168], ["P", 0.625, 0.875, 0.2168], ["P", 0.875, 0.625, 0.2168], ["In", 0.0, 0.25, 0.1735], ["In", 0.25, 0.0, 0.1735], ["In", 0.0, 0.75, 0.1735], ["In", 0.25, 0.5, 0.1735], ["In", 0.5, 0.25, 0.1735], ["In", 0.75, 0.0, 0.1735], ["In", 0.5, 0.75, 0.1735], ["In", 0.75, 0.5, 0.1735], ["P", 0.125, 0.125, 0.1301], ["P", 0.375, 0.375, 0.1301], ["P", 0.125, 0.625, 0.1301], ["P", 0.375, 0.875, 0.1301], ["P", 0.625, 0.125, 0.1301], ["P", 0.875, 0.375, 0.1301], ["P", 0.625, 0.625, 0.1301], ["P", 0.875, 0.875, 0.1301], ["In", 0.0018, 0.0016, 0.0845], ["In", 0.255, 0.244, 0.0865], ["In", 0.9954, 0.5002, 0.0862], ["In", 0.2509, 0.753, 0.0858], ["In", 0.4968, 0.0024, 0.0891], ["In", 0.751, 0.2569, 0.0846], ["In", 0.5042, 0.4984, 0.0855], ["In", 0.7544, 0.7434, 0.0865], ["P", 0.1214, 0.3688, 0.046], ["P", 0.3644, 0.104, 0.0458], ["P", 0.1133, 0.8618, 0.039], ["P", 0.3907, 0.6396, 0.0422], ["P", 0.6275, 0.3788, 0.0381], ["P", 0.8878, 0.1392, 0.0386], ["P", 0.6244, 0.8755, 0.0474], ["P", 0.8557, 0.6054, 0.0405], ["In", 0.0274, 0.2456, 0.9897], ["In", 0.2294, 0.9752, 0.9905], ["In", 0.991, 0.718, 0.0001], ["In", 0.238, 0.516, 0.0137], ["In", 0.5008, 0.2253, 0.0086], ["In", 0.7368, 0.0163, 0.0099], ["In", 0.5244, 0.7629, 0.9946], ["In", 0.7158, 0.5165, 0.9814], ["O", 0.4517, 0.2191, 0.8324], ["Ga", 0.1963, 0.6259, 0.6867], ["N", 0.1166, 0.0661, 0.8447], ["O", 0.3309, 0.9354, 0.8875], ["Ga", 0.757, 0.205, 0.5878], ["O", 0.826, 0.4593, 0.9325], ["O", 0.3123, 0.3929, 0.7766], ["Ga", 0.4073, 0.4246, 0.9421], ["O", 0.299, 0.3571, 0.6185], ["Ga", 0.4393, 0.4122, 0.6008], ["Ga", 0.8547, 0.9133, 0.5196], ["O", 0.6174, 0.7463, 0.5443], ["Ga", 0.9285, 0.7911, 0.7553], ["Ga", 0.9286, 0.6152, 0.6746], ["O", 0.6757, 0.3016, 0.705], ["Ga", 0.0651, 0.7331, 0.6041], ["Ga", 0.0282, 0.8965, 0.6748], ["O", 0.5673, 0.5851, 0.8787], ["Ga", 0.2399, 0.209, 0.6323], ["Ga", 0.5346, 0.3051, 0.6796], ["O", 0.7592, 0.3242, 0.6274], ["O", 0.1451, 0.3489, 0.7284], ["Ga", 0.8073, 0.342, 0.6799], ["Ga", 0.2011, 0.4413, 0.811], ["O", 0.8732, 0.7526, 0.8074], ["Ga", 0.6034, 0.2752, 0.8306], ["O", 0.1312, 0.4729, 0.5761], ["O", 0.1389, 0.9611, 0.7026], ["N", 0.2783, 0.1424, 0.765], ["O", 0.044, 0.8043, 0.8587], ["O", 0.8468, 0.7966, 0.4787], ["Ga", 0.8812, 0.6643, 0.5066], ["O", 0.1154, 0.8508, 0.4732], ["O", 0.0428, 0.8948, 0.769], ["O", 0.7786, 0.1987, 0.9212], ["O", 0.4808, 0.5277, 0.8063], ["Ga", 0.0447, 0.3379, 0.5809], ["O", 0.3955, 0.779, 0.5207], ["O", 0.2505, 0.5692, 0.8393], ["O", 0.1202, 0.7215, 0.552], ["Ga", 0.0673, 0.9226, 0.8218], ["N", 0.9393, 0.2629, 0.6942], ["O", 0.8271, 0.2975, 0.7739], ["N", 0.7854, 0.1018, 0.7462], ["Ga", 0.3427, 0.2769, 0.8679], ["Ga", 0.1689, 0.5819, 0.9314], ["O", 0.3712, 0.3024, 0.9728], ["Ga", 0.8717, 0.4273, 0.5181], ["Ga", 0.5091, 0.0874, 0.6171], ["O", 0.3897, 0.9618, 0.7102], ["Ga", 0.9738, 0.1496, 0.6547], ["Ga", 0.3404, 0.3947, 0.513], ["O", 0.7806, 0.2285, 0.5347], ["Ga", 0.2543, 0.0483, 0.7148], ["Ga", 0.4182, 0.0314, 0.9202], ["O", 0.6406, 0.9498, 0.6882], ["O", 0.4525, 0.3449, 0.5517], ["Ga", 0.9159, 0.5789, 0.9107], ["Ga", 0.6812, 0.2275, 0.7545], ["Ga", 0.374, 0.6246, 0.5375], ["O", 0.9035, 0.0104, 0.8261], ["Ga", 0.5979, 0.697, 0.9128], ["Ga", 0.9224, 0.3724, 0.8079], ["Ga", 0.9184, 0.1984, 0.7462], ["O", 0.111, 0.6028, 0.982], ["Ga", 0.7258, 0.5264, 0.8332], ["Ga", 0.5852, 0.8295, 0.6545], ["O", 0.764, 0.9535, 0.9512], ["O", 0.5951, 0.6738, 0.459], ["Ga", 0.3947, 0.7927, 0.7178], ["Ga", 0.8103, 0.3274, 0.8952], ["O", 0.915, 0.0102, 0.6782], ["O", 0.3784, 0.5596, 0.5886], ["N", 0.2014, 0.7214, 0.9072], ["Ga", 0.1601, 0.7781, 0.7623], ["O", 0.4319, 0.3283, 0.7188], ["O", 0.225, 0.9859, 0.532], ["Ga", 0.7871, 0.8009, 0.9375], ["N", 0.4654, 0.7853, 0.7679], ["N", 0.2436, 0.7364, 0.7197], ["N", 0.2686, 0.5381, 0.5098], ["O", 0.4049, 0.731, 0.857], ["Ga", 0.1208, 0.8633, 0.5262], ["Ga", 0.7854, 0.9841, 0.7075], ["O", 0.8358, 0.5029, 0.7952], ["N", 0.9364, 0.2965, 0.8604], ["O", 0.2843, 0.2423, 0.522], ["O", 0.5657, 0.0341, 0.8983], ["N", 0.6874, 0.3835, 0.8612], ["O", 0.5051, 0.5518, 0.5157], ["Ga", 0.6848, 0.084, 0.9305], ["O", 0.4466, 0.9886, 0.8199], ["N", 0.2237, 0.8282, 0.8112], ["O", 0.9505, 0.7613, 0.6977], ["O", 0.8874, 0.1281, 0.6084], ["O", 0.5399, 0.9329, 0.6127], ["O", 0.9965, 0.9389, 0.5472], ["O", 0.149, 0.1374, 0.4632], ["O", 0.3116, 0.529, 0.6703], ["O", 0.6835, 0.9142, 0.8198], ["Ga", 0.4217, 0.1181, 0.7889], ["Ga", 0.7877, 0.9971, 0.7896], ["O", 0.083, 0.3107, 0.6342], ["Ga", 0.2424, 0.2269, 0.9505], ["Ga", 0.2424, 0.5142, 0.6158], ["Ga", 0.0781, 0.347, 0.886], ["O", 0.2667, 0.1816, 0.6851], ["Ga", 0.1739, 0.1783, 0.8067], ["O", 0.6731, 0.1372, 0.8277], ["Ga", 0.0648, 0.3725, 0.6855], ["Ga", 0.465, 0.4231, 0.7635], ["O", 0.8515, 0.5944, 0.8622], ["N", 0.487, 0.7301, 0.6766], ["O", 0.9089, 0.044, 0.486], ["Ga", 0.6255, 0.045, 0.5111], ["Ga", 0.0179, 0.0499, 0.5855], ["Ga", 0.0659, 0.8175, 0.9128], ["N", 0.1963, 0.3078, 0.8449], ["O", 0.8032, 0.8813, 0.7484], ["Ga", 0.5764, 0.4366, 0.8954], ["O", 0.3882, 0.9557, 0.9662], ["O", 0.3676, 0.9199, 0.458], ["Ga", 0.9137, 0.1783, 0.5151], ["O", 0.661, 0.655, 0.8105], ["O", 0.4673, 0.7539, 0.9361], ["O", 0.5445, 0.1207, 0.7536], ["O", 0.1237, 0.9562, 0.9304], ["O", 0.0356, 0.6716, 0.7684], ["O", 0.6045, 0.1768, 0.5896], ["N", 0.0466, 0.1874, 0.5488], ["O", 0.3877, 0.3693, 0.4617], ["N", 0.9893, 0.5454, 0.499], ["N", 0.4724, 0.0577, 0.5276], ["O", 0.885, 0.3313, 0.4733], ["O", 0.0557, 0.5324, 0.687], ["Ga", 0.7406, 0.7738, 0.8337], ["Ga", 0.5408, 0.7747, 0.4964], ["Ga", 0.8029, 0.6933, 0.5969], ["Ga", 0.3461, 0.7892, 0.9053], ["O", 0.8656, 0.7478, 0.5519], ["O", 0.8056, 0.505, 0.6711], ["O", 0.5659, 0.4466, 0.9496], ["O", 0.7651, 0.5466, 0.5096], ["Ga", 0.2029, 0.036, 0.8902], ["O", 0.5932, 0.336, 0.7811], ["Ga", 0.586, 0.0159, 0.8432], ["O", 0.5163, 0.5451, 0.7317], ["Ga", 0.6403, 0.5895, 0.5386], ["Ga", 0.3853, 0.8368, 0.8111], ["O", 0.7112, 0.7997, 0.6201], ["N", 0.6781, 0.6916, 0.9623], ["Ga", 0.6508, 0.8804, 0.5761], ["Ga", 0.6929, 0.4672, 0.6295], ["N", 0.9377, 0.7352, 0.9375], ["O", 0.6361, 0.1254, 0.4632], ["O", 0.0221, 0.2045, 0.7886], ["O", 0.0415, 0.8766, 0.6215], ["Ga", 0.1701, 0.1368, 0.5171], ["Ga", 0.5235, 0.0411, 0.7079], ["Ga", 0.4657, 0.5721, 0.6787], ["Ga", 0.3699, 0.9473, 0.5122], ["N", 0.3138, 0.1533, 0.907], ["Ga", 0.5352, 0.6494, 0.775], ["O", 0.519, 0.1495, 0.6678], ["O", 0.0587, 0.5123, 0.9003], ["O", 0.6133, 0.1141, 0.9786], ["Ga", 0.4108, 0.5654, 0.8524], ["Ga", 0.9672, 0.1447, 0.8404], ["O", 0.1751, 0.1404, 0.9899], ["O", 0.046, 0.4736, 0.8108], ["O", 0.7083, 0.7883, 0.888], ["O", 0.2986, 0.5247, 0.9548], ["Ga", 0.1905, 0.7164, 0.8492], ["Ga", 0.9473, 0.6095, 0.8094], ["Ga", 0.4153, 0.188, 0.5506], ["N", 0.5383, 0.4401, 0.6454], ["O", 0.1718, 0.6521, 0.6314], ["Ga", 0.2832, 0.2864, 0.7315], ["O", 0.5976, 0.9082, 0.4786], ["O", 0.9081, 0.3958, 0.5677], ["N", 0.4153, 0.4145, 0.8858], ["N", 0.1068, 0.3008, 0.9375], ["O", 0.9334, 0.6536, 0.6219], ["Ga", 0.1247, 0.5632, 0.5299], ["O", 0.7037, 0.569, 0.5893], ["O", 0.3635, 0.1413, 0.6015], ["N", 0.7331, 0.9811, 0.5459], ["O", 0.1085, 0.099, 0.628]]}, "structure_after_r2scan": {"lattice_angstrom": [[11.81, 0.0, 0.0], [0.0, 11.81, 0.0], [0.0, 0.0, 34.042]], "sites_fractional": [["In", 0.0252, 0.0013, 0.4389], ["In", 0.2675, 0.2468, 0.4358], ["In", 0.0042, 0.5104, 0.4328], ["In", 0.2507, 0.7939, 0.4344], ["In", 0.5197, 0.0069, 0.4428], ["In", 0.7456, 0.2341, 0.4357], ["In", 0.4943, 0.5103, 0.4429], ["In", 0.7192, 0.7737, 0.4357], ["P", 0.1295, 0.3756, 0.3949], ["P", 0.3892, 0.1238, 0.3933], ["P", 0.1219, 0.8867, 0.3851], ["P", 0.3667, 0.6345, 0.3969], ["P", 0.627, 0.3828, 0.3975], ["P", 0.8825, 0.1216, 0.3927], ["P", 0.6201, 0.8916, 0.3853], ["P", 0.8666, 0.6343, 0.3948], ["In", 0.9999, 0.2508, 0.3487], ["In", 0.2596, 0.0097, 0.3469], ["In", 0.9964, 0.7481, 0.3474], ["In", 0.2527, 0.5053, 0.3494], ["In", 0.5058, 0.2561, 0.3498], ["In", 0.7576, 0.0065, 0.3461], ["In", 0.4976, 0.7495, 0.3488], ["In", 0.7507, 0.5004, 0.3494], ["P", 0.125, 0.125, 0.3036], ["P", 0.375, 0.375, 0.3036], ["P", 0.125, 0.625, 0.3036], ["P", 0.375, 0.875, 0.3036], ["P", 0.625, 0.125, 0.3036], ["P", 0.875, 0.375, 0.3036], ["P", 0.625, 0.625, 0.3036], ["P", 0.875, 0.875, 0.3036], ["In", 0.0, 0.0, 0.2602], ["In", 0.25, 0.25, 0.2602], ["In", 0.0, 0.5, 0.2602], ["In", 0.25, 0.75, 0.2602], ["In", 0.5, 0.0, 0.2602], ["In", 0.75, 0.25, 0.2602], ["In", 0.5, 0.5, 0.2602], ["In", 0.75, 0.75, 0.2602], ["P", 0.125, 0.375, 0.2168], ["P", 0.375, 0.125, 0.2168], ["P", 0.125, 0.875, 0.2168], ["P", 0.375, 0.625, 0.2168], ["P", 0.625, 0.375, 0.2168], ["P", 0.875, 0.125, 0.2168], ["P", 0.625, 0.875, 0.2168], ["P", 0.875, 0.625, 0.2168], ["In", 0.0, 0.25, 0.1735], ["In", 0.25, 0.0, 0.1735], ["In", 0.0, 0.75, 0.1735], ["In", 0.25, 0.5, 0.1735], ["In", 0.5, 0.25, 0.1735], ["In", 0.75, 0.0, 0.1735], ["In", 0.5, 0.75, 0.1735], ["In", 0.75, 0.5, 0.1735], ["P", 0.125, 0.125, 0.1301], ["P", 0.375, 0.375, 0.1301], ["P", 0.125, 0.625, 0.1301], ["P", 0.375, 0.875, 0.1301], ["P", 0.625, 0.125, 0.1301], ["P", 0.875, 0.375, 0.1301], ["P", 0.625, 0.625, 0.1301], ["P", 0.875, 0.875, 0.1301], ["In", 0.0023, 0.9986, 0.0839], ["In", 0.2551, 0.2432, 0.0863], ["In", 0.9959, 0.4985, 0.0852], ["In", 0.2513, 0.75, 0.0858], ["In", 0.5014, 0.9974, 0.0883], ["In", 0.7521, 0.2537, 0.0837], ["In", 0.5037, 0.4981, 0.0846], ["In", 0.7554, 0.7406, 0.0856], ["P", 0.1208, 0.3633, 0.044], ["P", 0.3638, 0.0987, 0.0456], ["P", 0.1088, 0.851, 0.0385], ["P", 0.389, 0.639, 0.0403], ["P", 0.6213, 0.37, 0.0364], ["P", 0.886, 0.1329, 0.0368], ["P", 0.621, 0.8662, 0.0447], ["P", 0.8494, 0.5958, 0.0397], ["In", 0.0297, 0.2355, 0.9881], ["In", 0.2394, 0.9639, 0.9953], ["In", 0.9839, 0.7049, 0.9978], ["In", 0.2364, 0.5146, 0.0126], ["In", 0.498, 0.214, 0.0047], ["In", 0.7358, 0.0063, 0.0077], ["In", 0.5128, 0.7634, 0.9892], ["In", 0.7012, 0.4996, 0.9786], ["O", 0.4397, 0.1928, 0.828], ["Ga", 0.1824, 0.595, 0.6833], ["N", 0.1069, 0.0362, 0.8409], ["O", 0.3238, 0.9038, 0.8853], ["Ga", 0.7543, 0.1679, 0.5892], ["O", 0.8122, 0.4352, 0.9302], ["O", 0.3026, 0.37, 0.7724], ["Ga", 0.3932, 0.4034, 0.9385], ["O", 0.3019, 0.333, 0.6132], ["Ga", 0.4395, 0.3944, 0.597], ["Ga", 0.853, 0.9111, 0.5185], ["O", 0.6164, 0.7246, 0.5428], ["Ga", 0.9114, 0.7585, 0.755], ["Ga", 0.9185, 0.5772, 0.6743], ["O", 0.6678, 0.2626, 0.6993], ["Ga", 0.0563, 0.7028, 0.6032], ["Ga", 0.0138, 0.8526, 0.6778], ["O", 0.5827, 0.5563, 0.8749], ["Ga", 0.2328, 0.191, 0.6273], ["Ga", 0.5251, 0.2777, 0.6757], ["O", 0.75, 0.2937, 0.6235], ["O", 0.1316, 0.3138, 0.7271], ["Ga", 0.8036, 0.2984, 0.6752], ["Ga", 0.1832, 0.4104, 0.8053], ["O", 0.859, 0.7238, 0.806], ["Ga", 0.5929, 0.2477, 0.8265], ["O", 0.1298, 0.4517, 0.5688], ["O", 0.0882, 0.9893, 0.6951], ["N", 0.2656, 0.1162, 0.7609], ["O", 0.0305, 0.7765, 0.855], ["O", 0.85, 0.7921, 0.4798], ["Ga", 0.8794, 0.6585, 0.5065], ["O", 0.1141, 0.8312, 0.4736], ["O", 0.0299, 0.8637, 0.7641], ["O", 0.7719, 0.1692, 0.9168], ["O", 0.4738, 0.4995, 0.8032], ["Ga", 0.0378, 0.3249, 0.5775], ["O", 0.3962, 0.7667, 0.5214], ["O", 0.2321, 0.5408, 0.8324], ["O", 0.1164, 0.7059, 0.5513], ["Ga", 0.0541, 0.8944, 0.8177], ["N", 0.9369, 0.2196, 0.6893], ["O", 0.8192, 0.2732, 0.7663], ["N", 0.775, 0.071, 0.7427], ["Ga", 0.3307, 0.2502, 0.8636], ["Ga", 0.1557, 0.5557, 0.9294], ["O", 0.3669, 0.2741, 0.9664], ["Ga", 0.8794, 0.4251, 0.5127], ["Ga", 0.4943, 0.061, 0.6118], ["O", 0.3624, 0.9377, 0.7042], ["Ga", 0.9812, 0.084, 0.6591], ["Ga", 0.345, 0.389, 0.5097], ["O", 0.7642, 0.1857, 0.5352], ["Ga", 0.2319, 0.0315, 0.7099], ["Ga", 0.4089, 0.0026, 0.9173], ["O", 0.6177, 0.9202, 0.6861], ["O", 0.4509, 0.3263, 0.5478], ["Ga", 0.9038, 0.5548, 0.9093], ["Ga", 0.6718, 0.1974, 0.7499], ["Ga", 0.3741, 0.6115, 0.5372], ["O", 0.8921, 0.9806, 0.8228], ["Ga", 0.5914, 0.6708, 0.9098], ["Ga", 0.9014, 0.3436, 0.8049], ["Ga", 0.9107, 0.1659, 0.7425], ["O", 0.1049, 0.5901, 0.9799], ["Ga", 0.7041, 0.5072, 0.8341], ["Ga", 0.5666, 0.8027, 0.6508], ["O", 0.754, 0.9315, 0.9496], ["O", 0.5914, 0.6591, 0.4574], ["Ga", 0.3703, 0.7679, 0.7122], ["Ga", 0.7975, 0.3008, 0.8921], ["O", 0.8874, 0.9551, 0.6728], ["O", 0.3716, 0.5381, 0.5868], ["N", 0.1895, 0.6909, 0.9022], ["Ga", 0.1451, 0.7431, 0.7601], ["O", 0.4239, 0.3024, 0.7153], ["O", 0.2216, 0.9762, 0.5293], ["Ga", 0.7778, 0.7795, 0.9351], ["N", 0.4397, 0.7527, 0.7624], ["N", 0.2105, 0.7269, 0.7111], ["N", 0.2706, 0.5317, 0.5059], ["O", 0.3961, 0.6957, 0.8522], ["Ga", 0.1166, 0.8503, 0.5264], ["Ga", 0.7645, 0.9487, 0.7056], ["O", 0.8139, 0.4742, 0.796], ["N", 0.9236, 0.268, 0.857], ["O", 0.2813, 0.2314, 0.513], ["O", 0.5556, 0.0103, 0.8952], ["N", 0.6731, 0.3519, 0.8587], ["O", 0.5031, 0.534, 0.5152], ["Ga", 0.6751, 0.0591, 0.9279], ["O", 0.4332, 0.9598, 0.8161], ["N", 0.21, 0.7982, 0.8078], ["O", 0.9341, 0.7212, 0.6995], ["O", 0.8864, 0.1019, 0.6092], ["O", 0.5263, 0.9064, 0.6081], ["O", 0.9936, 0.9258, 0.5481], ["O", 0.1424, 0.1257, 0.4595], ["O", 0.3014, 0.499, 0.67], ["O", 0.6678, 0.8888, 0.8168], ["Ga", 0.4093, 0.0898, 0.7847], ["Ga", 0.7737, 0.9706, 0.7871], ["O", 0.0925, 0.3093, 0.6296], ["Ga", 0.2356, 0.2016, 0.9451], ["Ga", 0.2336, 0.4799, 0.6126], ["Ga", 0.0658, 0.3218, 0.8818], ["O", 0.259, 0.1625, 0.6802], ["Ga", 0.161, 0.1497, 0.8028], ["O", 0.6602, 0.1086, 0.8223], ["Ga", 0.0567, 0.337, 0.6827], ["Ga", 0.4581, 0.3963, 0.7599], ["O", 0.8399, 0.5691, 0.8608], ["N", 0.4648, 0.7037, 0.6718], ["O", 0.9078, 0.0351, 0.4851], ["Ga", 0.6403, 0.0709, 0.5211], ["Ga", 0.0105, 0.0555, 0.5792], ["Ga", 0.056, 0.7911, 0.9092], ["N", 0.1843, 0.2798, 0.8406], ["O", 0.7857, 0.8498, 0.7472], ["Ga", 0.5631, 0.4098, 0.8922], ["O", 0.3912, 0.9309, 0.9656], ["O", 0.3689, 0.905, 0.4583], ["Ga", 0.9036, 0.178, 0.5107], ["O", 0.6475, 0.6352, 0.806], ["O", 0.4567, 0.7237, 0.9312], ["O", 0.529, 0.0908, 0.7486], ["O", 0.1139, 0.9282, 0.9259], ["O", 0.0244, 0.64, 0.7702], ["O", 0.5996, 0.1398, 0.5836], ["N", 0.04, 0.182, 0.5436], ["O", 0.3922, 0.3646, 0.4586], ["N", 0.9906, 0.5418, 0.4948], ["N", 0.4739, 0.05, 0.5182], ["O", 0.8747, 0.3039, 0.4765], ["O", 0.0461, 0.4981, 0.6872], ["Ga", 0.7258, 0.7507, 0.831], ["Ga", 0.539, 0.7595, 0.4957], ["Ga", 0.7951, 0.6681, 0.5971], ["Ga", 0.3355, 0.7547, 0.9], ["O", 0.8673, 0.7244, 0.5546], ["O", 0.8004, 0.4656, 0.6693], ["O", 0.551, 0.4248, 0.9462], ["O", 0.7663, 0.5377, 0.5068], ["Ga", 0.1933, 0.0047, 0.8864], ["O", 0.584, 0.3053, 0.7766], ["Ga", 0.5717, 0.9906, 0.8402], ["O", 0.5093, 0.5192, 0.7284], ["Ga", 0.6402, 0.569, 0.5368], ["Ga", 0.3709, 0.8079, 0.8072], ["O", 0.6977, 0.7718, 0.6194], ["N", 0.6672, 0.6744, 0.9599], ["Ga", 0.6472, 0.8562, 0.5746], ["Ga", 0.6888, 0.4388, 0.6281], ["N", 0.9277, 0.7121, 0.935], ["O", 0.6449, 0.1215, 0.4669], ["O", 0.009, 0.1695, 0.7857], ["O", 0.0539, 0.8367, 0.6272], ["Ga", 0.164, 0.1259, 0.5131], ["Ga", 0.5001, 0.0152, 0.7028], ["Ga", 0.4544, 0.5442, 0.6761], ["Ga", 0.3676, 0.9323, 0.5121], ["N", 0.3045, 0.1235, 0.9022], ["Ga", 0.5236, 0.625, 0.7711], ["O", 0.5028, 0.1231, 0.6622], ["O", 0.0455, 0.4878, 0.8977], ["O", 0.6091, 0.0995, 0.976], ["Ga", 0.3887, 0.5332, 0.8462], ["Ga", 0.957, 0.115, 0.8378], ["O", 0.1693, 0.1195, 0.9855], ["O", 0.0281, 0.4402, 0.8074], ["O", 0.6988, 0.7672, 0.8855], ["O", 0.2879, 0.5036, 0.9529], ["Ga", 0.171, 0.6859, 0.8452], ["Ga", 0.9293, 0.578, 0.8097], ["Ga", 0.406, 0.1729, 0.5441], ["N", 0.533, 0.415, 0.6429], ["O", 0.1588, 0.6107, 0.6284], ["Ga", 0.2747, 0.2626, 0.7284], ["O", 0.6113, 0.8812, 0.4755], ["O", 0.8996, 0.374, 0.5616], ["N", 0.4013, 0.3935, 0.8816], ["N", 0.1029, 0.2821, 0.9334], ["O", 0.9232, 0.6243, 0.6226], ["Ga", 0.1269, 0.5544, 0.5265], ["O", 0.6982, 0.542, 0.5878], ["O", 0.3544, 0.1198, 0.594], ["N", 0.7295, 0.9603, 0.5473], ["O", 0.1069, 0.0843, 0.6211]]}, "definitions": "The barrier for holes is the channel's valence edge less the insulator's, and that for electrons is the insulator's conduction edge less the channel's. By our own rule, the glass's valence edge passes over one filled level for every 20 anions, which in oxides usually puts it 0.2 to 0.7 eV under the highest, and with nitrogen can put it further. Its conduction edge passes over up to as many empty levels that are spread over fewer than ten atoms.", "run_times": ["r²SCAN and HSE06 on the channel's crystal in our DFT code (8 atoms): 28 s on 16 vCPUs (AMD EPYC).", "melt, quench and vibrations of the glass with PET-MAD, 6 runs (130 atoms): 6,587 to 6,992 s each on 4 vCPUs (AMD EPYC).", "r²SCAN relaxation of the glass in our DFT code, 6 runs (130 atoms): 190 to 612 s each on 16 vCPUs (AMD EPYC, Intel Xeon).", "levels of the glass in our DFT code, once with HSE06 and twice with dielectric-dependent PBE0, 6 runs (130 atoms): 542 to 1,882 s each on 16 vCPUs (AMD EPYC, Intel Xeon).", "melt and quench of the insulator on the channel with PET-MAD, 10 runs (276 atoms): 729 to 1,664 s each on 16 vCPUs (AMD EPYC, Intel Xeon).", "r²SCAN relaxation of the stack in our DFT code, 10 runs (276 atoms): 259 to 909 s each on 16 vCPUs (AMD EPYC, Intel Xeon)."]}